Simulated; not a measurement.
{"property": "core-level binding energies and their shifts (XPS)", "surface": "Si₀.₅Ge₀.₅(100)-(2×1), with one Cl on each dimer atom", "species": "aniline (aniline), adsorbed whole. Its N is bonded to 1 Si of the surface. It donates 2 hydrogen bonds.", "structure_from": "r²SCAN+rVV10 in our DFT code relaxed it, after a search with a learned potential. It's the lowest structure found in which the adsorbate stays whole, and its reactions, which may lead lower, weren't searched for. In that functional it lies at -0.46 eV from the clean slab and the free adsorbate.", "series": ["Core levels after adsorption of aniline on the Cl-ended (100) faces of Si and Ge, changing the share of Ge", "Core levels after adsorption of aniline on Si₀.₅Ge₀.₅(100), changing how the surface is ended"], "slab": "The slab was cut from the bulk crystal, with 7 atomic layers and an H-capped back. The lowest 2 layers and their H are held. Here its cell has 28 Si, 28 Ge, 23 H, 8 Cl, N and 6 C in all, on 1.22 nm², which makes 0.82 of the added species per nm². The alloy is one random arrangement, with each layer half Ge and every dimer Si–Ge, whereas Ge gathers at a real face.", "definition": "A binding energy is the energy that takes one electron out of that atom's core shell, with the other electrons relaxed and the nuclei held, as in the main line of an X-ray photoelectron spectrum (XPS). It counts from the clean face's vacuum level, with the substrate's own lines held where they are on the clean face, as spectra are aligned in practice. A measured spectrum counts from the sample's Fermi level, and so lies several eV lower, so it's the distances between the lines here, the substrate's included, that compare with one. A shift is this line less the other, so that a positive one is a higher binding energy. Its initial-state part is the change in the depth of the shell's Kohn–Sham level without a hole, and its final-state part is the rest, which is negative where the hole is better screened. Satellites, multiplets and vibrations are left out.", "method": "Plane-wave PAW DFT in VASP 6.6.1, in r²SCAN, HSE06 and PBEsol, all on that one structure, with a cutoff of 450 eV, real-space projectors, Gaussian smearing of 0.05 eV, a shifted 2×2 mesh, and the Coulomb kernel cut off across the vacuum. The PAW files are Si_GW, Ge_d, H, Cl_GW, N_GW and C. Each energy is the difference of two self-consistent total energies, with and without the hole (ΔSCF). The hole is spherical and has no spin, and the rest of the core is frozen. The runs have no spin. The electron leaves the slab. Our own classical correction turns the thin slab, with a hole in every cell, into a thick solid with one hole. It treats the hole as a charge in a layered dielectric (after Komsa and Pasquarello, Phys. Rev. Lett. 110, 095505, 2013), whose permittivity is the slab's own answer to a field in r²SCAN. With a hole the bands' fillings are held, with few or no empty bands, so VASP's warnings of too few bands and of their order are expected. The energy is minimised until a step gains under 3 meV, or for at most 16 steps (twice, if those still gain over 30), in PBEsol from the ground state's orbitals, and then in each other functional from the last one's. That aims at the state which grows out of the ground state, though where the hole pulls an empty level down, electrons can drift into it. Ge's 3d shell is in the valence, so a hole in its 3p shell stands in for one in 3d. HSE06 took one point of that mesh, plus r²SCAN's change from there to the whole mesh. Charges are Bader's, from critic2, and count the hole's own. They're only a rough guide to a shift, since a hole makes its atom's basin swell, and the border between two atoms of one element moves easily. So a species' gain of Bader electrons overstates what the hole draws from the slab, most of all where its atom is bonded to the surface. A bond here is a distance within about 0.4 Å of the sum of two covalent radii.", "scale": "The calculation gives only differences, so each functional is made to match one measured line of each element, which no shift depends on: N 1s at 405.52 eV in NH3 gas (as given by Jana and Herbert, 2023); C 1s at 290.84 eV in CH4 gas (as given by Wang and Chong, 2025); Si 2p3/2 at 107.1 eV in SiH4 gas (our estimate from the 107.3 eV that Ozaki et al., 2016 give for Si 2p, which we take for the doublet's centre); Ge 3d5/2 at 36.85 eV in GeH4 gas (our estimate from the unresolved doublet's 36.9 eV in Perry and Jolly, 1973, on a later calibration).", "known_errors": "Our lab check was on bare and ended faces of Si, Ge, diamond and SiC, small organic molecules on Si and Ge, and bare III–V faces. r²SCAN missed 31 measured shifts between two lines of one element in one sample by 0.12 eV on average, or 25% of their mean size (HSE06 by 0.12 eV and PBEsol by 0.14 eV), and by 0.6 at most, and had the right sign in 24 of the 25 of 0.2 eV or more. It missed 6 distances between lines of unlike elements by 0.17 eV on average, or 0.06% (HSE06 by 0.16 eV and PBEsol by 0.24 eV), and by 0.3 at most. In a change of those from one species or surface to another it missed by 0.23 eV, or 25% of the changes' mean size. That met our own marks. On the molecules by which we chose the PAW files, r²SCAN's shifts differed on average from those of all-electron PySCF, whose whole core relaxes, by 0.04 eV for N (1%; 8 molecules; 0.02 eV in the final-state part alone), 0.05 eV for C (1%; 10 molecules; 0.03 eV in the final-state part alone), 0.18 eV for Si (7%; 6 molecules; 0.11 eV in the final-state part alone) and 0.04 eV for Ge (1%; 5 molecules; 0.10 eV in the final-state part alone). In tests on a few insulators and semiconductors, a line moved by 0.03 eV on average and 0.16 at most with the holes twice as far apart, at the same coverage (21 holes, in PBEsol); by 0.03 eV on average and 0.10 at most with a thicker slab (9 holes, in PBEsol); by 0.01 eV on average and 0.08 at most with a finer k-mesh (15 holes, in PBEsol); by 0.03 eV on average and 0.13 at most with a cutoff of 600 eV and exact projectors (9 holes, in r²SCAN). Between our thin slabs of one compound, the distance of the substrate's own lines from each other varies by up to about 0.4 eV (0.7 in SrTiO₃). No shift of a surface species from a free molecule was checked against measurements, and such a one also has the error of the face's vacuum level. The lines are for this coverage, and include the field of the species in the other cells. In three PBEsol tests outside metals, a quarter of the coverage moved a line by 0.14 to 0.37 eV, or 14 to 27% of the species' change to the vacuum level. A line also depends on its structure: bonds 0.02 Å shorter moved one molecule's Hf 4f by 0.22 eV.", "substrate": {"about": "Its own lines are of a hole on one atom near the clean slab's middle, which is only 6 Å under its outermost atoms, moved by their initial-state shifts to the mean of that element's atoms there.", "binding_energy_eV": {"Si 2p3/2": {"r²SCAN": 105.31, "HSE06": 105.43, "PBEsol": 105.36}, "Ge 3d5/2": {"r²SCAN": 34.98, "HSE06": 35.11, "PBEsol": 34.96}}, "standard_deviation_of_those_atoms'_levels_in_r²SCAN_eV": {"Si": 0.14, "Ge": 0.1}, "electronic_permittivity_in_the_slab's_middle_in_r²SCAN": 12.6, "change_of_the_vacuum_level_from_the_clean_face's_in_r²SCAN_eV": -0.92}, "lines": [{"line": "N 1s", "atom": "N1", "which_is": "N in aniline, bonded to 2 H and C, and to Si of the surface", "atoms_like_it_with_itself": 1, "bond_lengths_ang": {"H": [1.03, 1.03], "C": [1.46], "surface Si": [1.99]}, "hydrogen_bonds": ["donated to Cl, 2.27 Å from the H", "donated to Cl, 2.27 Å from the H"], "height_over_the_clean_face's_outermost_heavy_atom_ang": 0.0, "binding_energy_eV": {"r²SCAN": 406.19, "HSE06": 406.27, "PBEsol": 406.06}, "shifts": [{"from": "free aniline's N bonded to 2 H and C", "eV": {"r²SCAN": 0.9, "HSE06": 1.0, "PBEsol": 0.75}, "initial-state_part_in_r²SCAN_eV": 3.25, "final-state_part_in_r²SCAN_eV": -2.35}], "in_r²SCAN": {"bader_charge_without_and_with_the_hole_e": [-1.44, -1.39], "species'_gain_of_bader_electrons_with_the_hole": 0.24, "correction_for_the_hole's_images_already_included_eV": 2.82}}, {"line": "C 1s", "atom": "C2", "which_is": "C in aniline, bonded to 2 C and N", "atoms_like_it_with_itself": 1, "bond_lengths_ang": {"C": [1.39, 1.39], "N": [1.46]}, "height_over_the_clean_face's_outermost_heavy_atom_ang": 1.1, "binding_energy_eV": {"r²SCAN": 291.47, "HSE06": 291.54, "PBEsol": 291.44}, "shifts": [{"from": "free aniline's C bonded to N and 2 C", "eV": {"r²SCAN": 0.13, "HSE06": 0.13, "PBEsol": 0.04}, "initial-state_part_in_r²SCAN_eV": 1.71, "final-state_part_in_r²SCAN_eV": -1.58}], "in_r²SCAN": {"bader_charge_without_and_with_the_hole_e": [0.19, -0.9], "species'_gain_of_bader_electrons_with_the_hole": 0.17, "correction_for_the_hole's_images_already_included_eV": 3.13}}, {"line": "C 1s", "atom": "C3", "which_is": "C in aniline, bonded to H and 2 C", "atoms_like_it_with_itself": 5, "bond_lengths_ang": {"H": [1.08], "C": [1.39, 1.39]}, "height_over_the_clean_face's_outermost_heavy_atom_ang": 2.9, "binding_energy_eV": {"r²SCAN": 290.33, "HSE06": 290.39, "PBEsol": 290.31}, "shifts": [{"from": "free aniline's C bonded to H and 2 C (the one at 290.07 eV in r²SCAN, 1.39 and 1.39 Å from its heavy neighbours)", "eV": {"HSE06": 0.24, "PBEsol": 0.17}, "initial-state_part_in_r²SCAN_eV": 1.52, "final-state_part_in_r²SCAN_eV": -1.27}], "in_r²SCAN": {"bader_charge_without_and_with_the_hole_e": [0.04, -1.22], "species'_gain_of_bader_electrons_with_the_hole": 0.13, "range_of_the_like_atoms'_initial-state_shifts_from_this_one_eV": [-0.08, 0.1], "correction_for_the_hole's_images_already_included_eV": 3.29}}, {"line": "Si 2p3/2", "atom": "Si4", "which_is": "surface Si bonded to Cl, Si and 2 Ge, and to N of the species", "atoms_like_it_with_itself": 1, "bond_lengths_ang": {"Cl": [2.19], "Si": [2.36], "Ge": [2.43, 2.62], "species N": [1.99]}, "height_over_the_clean_face's_outermost_heavy_atom_ang": -1.9, "binding_energy_eV": {"r²SCAN": 106.57, "HSE06": 106.75, "PBEsol": 106.49}, "shifts": [{"from": "the substrate's own line", "eV": {"r²SCAN": 1.26, "HSE06": 1.32, "PBEsol": 1.12}, "initial-state_part_in_r²SCAN_eV": 1.11, "final-state_part_in_r²SCAN_eV": 0.15}], "in_r²SCAN": {"bader_charge_without_and_with_the_hole_e": [1.17, 0.18], "correction_for_the_hole's_images_already_included_eV": 2.58}}], "agreement_of_the_functionals": {"shifts_whose_sign_they_agree_on": 3, "shifts_whose_sign_they_disagree_on": 0, "other_shifts_within_0.1_eV_of_zero_in_one_or_more": 1, "their_mean_span": "0.15 eV, or 24% of the shifts' mean size"}, "clean_face's_top_atoms'_binding_energies_in_r²SCAN_eV": ["Si bonded to Cl and 3 Ge, 2.0 Å deep: 106.12", "Si bonded to Cl, Si and 2 Ge, 2.1 Å deep: 106.08", "Si bonded to Cl, 2 Si and Ge, 2.1 Å deep: 106.07"], "structure": {"about": "In Å, with z along the outward normal. The atoms with lines are numbered, and the rest of the species and the slab's nearest atoms follow.", "cell_ang": [[11.067, 0.0, 0.0], [0.0, 11.067, 0.0], [0.0, 0.0, 26.0]], "atoms": ["N1 0.00 0.00 0.00", "C2 -0.90 -0.21 1.13", "C3 -2.24 0.68 2.90", "Si4 -0.68 -0.17 -1.87", "C -1.23 -1.50 1.49", "C -2.08 -1.70 2.57", "C -2.58 -0.61 3.28", "C -1.39 0.89 1.82", "H 0.79 -0.65 0.11", "H 0.38 0.95 0.05", "H -0.84 -2.35 0.94", "H -2.35 -2.71 2.85", "H -3.25 -0.77 4.12", "H -2.63 1.53 3.44", "H -1.12 1.89 1.51", "Cl -2.23 1.24 -1.25", "Cl 1.59 2.87 -0.09", "Cl 1.80 -2.67 -0.06", "Si 0.37 1.36 -3.33", "Ge -2.34 -1.36 -3.19", "Ge 1.08 -2.09 -2.09", "Ge 2.21 2.34 -2.14", "Cl -1.13 5.60 -0.09", "Cl -4.02 -2.80 -0.06"]}, "run_times": ["the ground state of a slab in VASP, in PBEsol and then r²SCAN, with its answer to a field (94 atoms): 1,058 s on 16 vCPUs (AMD EPYC).", "the ground state of a slab in VASP, in PBEsol and then r²SCAN and then HSE06 (94 atoms): 1,966 s on 16 vCPUs (AMD EPYC).", "a core hole of a slab in VASP, in PBEsol and then r²SCAN, 4 runs (94 atoms): 423 to 565 s each on 16 vCPUs (AMD EPYC, Intel Xeon).", "a core hole of a slab in VASP, in PBEsol and then r²SCAN and then HSE06, 4 runs (94 atoms): 1,030 to 1,262 s each on 16 vCPUs (AMD EPYC, Intel Xeon)."]}